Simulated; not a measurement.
{"material": "amorphous Ge₀.₉La₀.₁O₁.₄₂N₀.₃₅ on Si₃Ge", "family": "amorphous insulators on silicon, germanium and other cubic channels", "design": {"channel": "Si3Ge", "host": "Ge", "guest": "La", "share": 0.1, "nitrogen": 0.2}, "what": "one cell of amorphous Ge₀.₉La₀.₁O₁.₄₂N₀.₃₅", "formula": "La4Ge36N14O57", "method": "Quenched from the melt with the learned potential PET-MAD, which also gave the vibrations, and relaxed with its cell in r²SCAN (our DFT code). The gap with vibrations is from one snapshot, so its difference from the gap at rest is noisy. A gap is at Γ. It passes over one filled level for every 20 anions, and up to as many empty ones that are spread over fewer than ten atoms. The optical permittivity is from r²SCAN in VASP.", "check_against_measurements": {"summary": "This method failed its check, against internal photoemission from one group on 12 channels and photoemission from seven groups on silicon. Between channels, a change in the insulator's conduction edge over the channel's valence edge was 0.68 eV off (root mean square), where 0.5 was allowed and predicting no change gives 0.70. A change of insulator was 0.69 eV off for electrons, against 0.64, and 0.87 for holes, against 0.92. Without silica, both were about twice as far off as predicting no change. Against internal photoemission, the conduction edges of insulators other than silica lay 0.5 eV too low on silicon, on average, and 0.5 eV too high on germanium. Barriers for holes were 0.7 eV too high on average, and Al₂O₃'s and HfO₂'s on silicon 0.9 to 2.3 eV too high. Nine of the alloy channels weren't compared, SiGe among them. The channel's gap, which the barrier for electrons subtracts, is unchecked, as are the density, the permittivity and the bonds.", "properties": {}}, "caveats": ["By our own rule, a cell is partly crystallised if its cations' strongest Bragg peak is over half a perfect crystal's. Glassy ones have 0.15 to 0.4 of it, and some lie between.", "The hybrid's gaps of these glasses can miss those of real films by about 2 eV either way. Silica's is 9.9 eV against a measured 8.9 (Afanas'ev and Stesmans, 2000)."], "quench_ps": 14.7, "partly_crystallised": false, "density_g_cm3": 4.097, "optical_permittivity_zz": 3.09, "gap_ev": {"r2scan": 2.969, "hse06": 3.98, "dielectric_dependent_pbe0": 5.392, "dielectric_dependent_pbe0_with_vibrations": 5.036}, "cations": {"Ge": {"anions_around": 4.028, "median_bond_angstrom": 1.775}, "La": {"anions_around": 6.75, "median_bond_angstrom": 2.56}}, "largest_force_left_ev_angstrom": 0.021, "structure_from_learned_potential": {"lattice_angstrom": [[11.961, 0.0, 0.0], [0.0, 11.961, 0.0], [0.0, 0.0, 11.961]], "sites_fractional": [["Ge", 0.5682, 0.9195, 0.8512], ["N", 0.9193, 0.523, 0.9714], ["N", 0.8545, 0.3216, 0.7057], ["La", 0.843, 0.1294, 0.9355], ["Ge", 0.4289, 0.1979, 0.3464], ["Ge", 0.3754, 0.6014, 0.2325], ["Ge", 0.3016, 0.6576, 0.9869], ["N", 0.7817, 0.3215, 0.0343], ["O", 0.0619, 0.4076, 0.6694], ["O", 0.3895, 0.2389, 0.2114], ["O", 0.7373, 0.318, 0.4859], ["N", 0.175, 0.3683, 0.2488], ["Ge", 0.9626, 0.061, 0.6293], ["O", 0.7989, 0.6247, 0.3537], ["Ge", 0.247, 0.249, 0.1809], ["O", 0.7917, 0.1685, 0.3027], ["O", 0.8144, 0.7242, 0.0848], ["O", 0.4564, 0.4315, 0.8702], ["O", 0.0362, 0.085, 0.9655], ["O", 0.9945, 0.034, 0.3535], ["Ge", 0.1204, 0.676, 0.6779], ["O", 0.3674, 0.0675, 0.3758], ["O", 0.4238, 0.1712, 0.6091], ["O", 0.5328, 0.3916, 0.5984], ["O", 0.4042, 0.6616, 0.8799], ["O", 0.2842, 0.0146, 0.9578], ["Ge", 0.9099, 0.1454, 0.3877], ["O", 0.9037, 0.0774, 0.7667], ["Ge", 0.0815, 0.2211, 0.9916], ["O", 0.7288, 0.5376, 0.1287], ["Ge", 0.041, 0.6241, 0.9371], ["N", 0.1904, 0.8882, 0.3182], ["O", 0.6624, 0.1657, 0.6466], ["La", 0.0756, 0.9274, 0.8253], ["Ge", 0.6053, 0.1456, 0.7762], ["Ge", 0.0364, 0.9027, 0.3089], ["La", 0.3625, 0.7805, 0.6658], ["Ge", 0.2353, 0.7609, 0.3996], ["Ge", 0.9087, 0.3997, 0.0646], ["O", 0.9982, 0.7938, 0.3977], ["N", 0.0039, 0.2851, 0.1035], ["O", 0.6244, 0.7688, 0.4403], ["N", 0.8667, 0.1279, 0.5319], ["Ge", 0.1913, 0.4443, 0.6127], ["O", 0.3004, 0.3599, 0.6535], ["O", 0.8202, 0.6718, 0.8602], ["Ge", 0.7405, 0.6837, 0.4782], ["Ge", 0.9626, 0.816, 0.5421], ["O", 0.4715, 0.6015, 0.5039], ["O", 0.1936, 0.1152, 0.2246], ["O", 0.9671, 0.8922, 0.1805], ["Ge", 0.2794, 0.0049, 0.2751], ["Ge", 0.0004, 0.2813, 0.7253], ["O", 0.3797, 0.5884, 0.0889], ["Ge", 0.9277, 0.8172, 0.0628], ["O", 0.4776, 0.0745, 0.7931], ["N", 0.0337, 0.934, 0.601], ["Ge", 0.7849, 0.2385, 0.6007], ["N", 0.2263, 0.2468, 0.0271], ["O", 0.8579, 0.9166, 0.969], ["O", 0.9078, 0.8477, 0.7549], ["O", 0.4974, 0.9116, 0.98], ["Ge", 0.2398, 0.4725, 0.3419], ["Ge", 0.7832, 0.6087, 0.995], ["O", 0.5442, 0.3738, 0.0757], ["O", 0.1715, 0.4521, 0.4686], ["O", 0.6706, 0.0365, 0.8544], ["O", 0.2806, 0.7975, 0.0235], ["O", 0.2753, 0.1779, 0.8015], ["Ge", 0.5181, 0.5662, 0.8615], ["Ge", 0.811, 0.8219, 0.8544], ["N", 0.9289, 0.457, 0.215], ["O", 0.9939, 0.6774, 0.6001], ["O", 0.2875, 0.9677, 0.6847], ["O", 0.0179, 0.2907, 0.8743], ["O", 0.1936, 0.7495, 0.5385], ["Ge", 0.3132, 0.1589, 0.9414], ["O", 0.5722, 0.1901, 0.36], ["Ge", 0.3638, 0.9173, 0.0347], ["Ge", 0.6955, 0.2684, 0.3549], ["O", 0.374, 0.3027, 0.4344], ["Ge", 0.681, 0.3885, 0.1189], ["N", 0.7155, 0.5704, 0.5758], ["Ge", 0.4956, 0.7142, 0.4103], ["O", 0.9918, 0.2665, 0.3692], ["O", 0.0406, 0.6024, 0.7897], ["N", 0.0349, 0.769, 0.9719], ["O", 0.4927, 0.6804, 0.2685], ["Ge", 0.7969, 0.5087, 0.2686], ["O", 0.3761, 0.9583, 0.1734], ["O", 0.1806, 0.5785, 0.9701], ["Ge", 0.0243, 0.3412, 0.248], ["O", 0.8172, 0.7939, 0.534], ["O", 0.6684, 0.8154, 0.8747], ["O", 0.5078, 0.8692, 0.7318], ["N", 0.2435, 0.6318, 0.3108], ["La", 0.8708, 0.5352, 0.7147], ["O", 0.0678, 0.1691, 0.6584], ["N", 0.6878, 0.3957, 0.2736], ["Ge", 0.3528, 0.0902, 0.7092], ["O", 0.6253, 0.2675, 0.8556], ["O", 0.3806, 0.8011, 0.4391], ["Ge", 0.5713, 0.5349, 0.5937], ["O", 0.6457, 0.5605, 0.9337], ["O", 0.1852, 0.7756, 0.7616], ["O", 0.3805, 0.4667, 0.2925], ["Ge", 0.5184, 0.3216, 0.9428], ["O", 0.5252, 0.5987, 0.7191], ["O", 0.4481, 0.1986, 0.9754], ["Ge", 0.4123, 0.3123, 0.5747], ["O", 0.2286, 0.5752, 0.6644]]}, "structure_after_r2scan": {"lattice_angstrom": [[12.147, -0.246, -0.028], [-0.246, 11.759, -0.36], [-0.028, -0.36, 12.158]], "sites_fractional": [["Ge", 0.5604, 0.8963, 0.8458], ["N", 0.9202, 0.5262, 0.9948], ["N", 0.8611, 0.3381, 0.7095], ["La", 0.8304, 0.1276, 0.9363], ["Ge", 0.4264, 0.2007, 0.3381], ["Ge", 0.3826, 0.5969, 0.2291], ["Ge", 0.3088, 0.6379, 0.9793], ["N", 0.7875, 0.3136, 0.0448], ["O", 0.0703, 0.4132, 0.6593], ["O", 0.3868, 0.2357, 0.2058], ["O", 0.7416, 0.3195, 0.4987], ["N", 0.1764, 0.361, 0.2501], ["Ge", 0.9595, 0.0653, 0.637], ["O", 0.8078, 0.6352, 0.3551], ["Ge", 0.2466, 0.2447, 0.1747], ["O", 0.7864, 0.1563, 0.3207], ["O", 0.8073, 0.728, 0.096], ["O", 0.4769, 0.4008, 0.8744], ["O", 0.0265, 0.0964, 0.9516], ["O", 0.0004, 0.0348, 0.3713], ["Ge", 0.1004, 0.6717, 0.7021], ["O", 0.366, 0.066, 0.3592], ["O", 0.4386, 0.202, 0.615], ["O", 0.5316, 0.4171, 0.562], ["O", 0.4116, 0.6228, 0.8765], ["O", 0.2755, 0.005, 0.9402], ["Ge", 0.9102, 0.1438, 0.3959], ["O", 0.8873, 0.0784, 0.7663], ["Ge", 0.0827, 0.2335, 0.9836], ["O", 0.74, 0.5279, 0.1452], ["Ge", 0.0381, 0.6206, 0.95], ["N", 0.1865, 0.8871, 0.3023], ["O", 0.6686, 0.1676, 0.6492], ["La", 0.0451, 0.9269, 0.8331], ["Ge", 0.6095, 0.1283, 0.769], ["Ge", 0.0364, 0.9041, 0.3103], ["La", 0.3297, 0.8055, 0.638], ["Ge", 0.2366, 0.7661, 0.38], ["Ge", 0.9127, 0.4012, 0.076], ["O", 0.9998, 0.7937, 0.3938], ["N", 0.0079, 0.2887, 0.1008], ["O", 0.6305, 0.7856, 0.4341], ["N", 0.8736, 0.1333, 0.5386], ["Ge", 0.1946, 0.4571, 0.6047], ["O", 0.3099, 0.3891, 0.645], ["O", 0.8089, 0.6571, 0.8788], ["Ge", 0.7434, 0.7038, 0.4712], ["Ge", 0.9756, 0.8156, 0.5388], ["O", 0.4725, 0.6422, 0.5331], ["O", 0.1887, 0.1101, 0.2127], ["O", 0.9597, 0.9024, 0.1876], ["Ge", 0.2745, 0.0037, 0.2581], ["Ge", 0.0043, 0.3011, 0.7312], ["O", 0.3825, 0.5823, 0.0868], ["Ge", 0.9225, 0.8182, 0.07], ["O", 0.4761, 0.0716, 0.7716], ["N", 0.029, 0.9359, 0.621], ["Ge", 0.7909, 0.242, 0.6082], ["N", 0.2275, 0.2428, 0.0233], ["O", 0.8524, 0.9111, 0.9749], ["O", 0.8836, 0.8239, 0.7622], ["O", 0.4925, 0.9218, 0.9712], ["Ge", 0.2435, 0.4746, 0.3367], ["Ge", 0.7815, 0.5995, 0.0135], ["O", 0.5541, 0.3502, 0.0876], ["O", 0.1794, 0.4653, 0.4636], ["O", 0.6651, 0.0112, 0.8341], ["O", 0.2878, 0.783, 0.9983], ["O", 0.2818, 0.183, 0.7977], ["Ge", 0.5325, 0.5429, 0.8731], ["Ge", 0.7947, 0.8072, 0.8673], ["N", 0.9373, 0.4563, 0.2273], ["O", 0.9933, 0.6783, 0.6033], ["O", 0.2955, 0.9928, 0.6355], ["O", 0.0338, 0.3159, 0.876], ["O", 0.1845, 0.7592, 0.5095], ["Ge", 0.3099, 0.1531, 0.9337], ["O", 0.5669, 0.1965, 0.3596], ["Ge", 0.3575, 0.9148, 0.0153], ["Ge", 0.6976, 0.2656, 0.3677], ["O", 0.3627, 0.2993, 0.4297], ["Ge", 0.6881, 0.3764, 0.1328], ["N", 0.7131, 0.5951, 0.5647], ["Ge", 0.4987, 0.7271, 0.4152], ["O", 0.9894, 0.267, 0.3662], ["O", 0.0229, 0.5981, 0.8008], ["N", 0.03, 0.7699, 0.9824], ["O", 0.5021, 0.6699, 0.2787], ["Ge", 0.808, 0.5066, 0.2809], ["O", 0.3653, 0.9571, 0.154], ["O", 0.1771, 0.5713, 0.9639], ["Ge", 0.0269, 0.3374, 0.2487], ["O", 0.83, 0.8116, 0.5283], ["O", 0.6535, 0.7954, 0.8826], ["O", 0.4884, 0.8398, 0.7347], ["N", 0.2503, 0.6298, 0.2977], ["La", 0.8421, 0.551, 0.7083], ["O", 0.0626, 0.1766, 0.6758], ["N", 0.7008, 0.3883, 0.2851], ["Ge", 0.3598, 0.1102, 0.6944], ["O", 0.6404, 0.2362, 0.8749], ["O", 0.382, 0.8106, 0.4237], ["Ge", 0.5744, 0.5592, 0.5976], ["O", 0.6412, 0.5487, 0.9692], ["O", 0.1677, 0.7925, 0.7593], ["O", 0.3825, 0.4645, 0.2913], ["Ge", 0.5309, 0.2972, 0.9525], ["O", 0.5917, 0.5625, 0.7437], ["O", 0.4459, 0.1785, 0.9742], ["Ge", 0.4128, 0.3314, 0.563], ["O", 0.2174, 0.5956, 0.6639]]}, "run_times": ["r²SCAN and HSE06 on the channel's crystal in our DFT code (8 atoms): 120 s on 16 vCPUs (Intel Xeon).", "melt, quench and vibrations of the glass with PET-MAD, 6 runs (111 atoms): 2,369 to 2,764 s each on 4 vCPUs (AMD EPYC).", "r²SCAN relaxation of the glass in our DFT code, 6 runs (111 atoms): 261 to 869 s each on 16 vCPUs (AMD EPYC, Intel Xeon).", "levels of the glass in our DFT code, once with HSE06 and twice with dielectric-dependent PBE0, 6 runs (111 atoms): 520 to 758 s each on 16 vCPUs (AMD EPYC, Intel Xeon).", "melt and quench of the insulator on the channel with PET-MAD, 10 runs (233 atoms): 593 to 1,568 s each on 16 vCPUs (AMD EPYC, Intel Xeon).", "r²SCAN relaxation of the stack in our DFT code, 10 runs (233 atoms): 239 to 787 s each on 16 vCPUs (AMD EPYC, Intel Xeon)."]}